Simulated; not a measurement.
{"formula": "NaAmW2O8", "space_group": "I-4", "property": "Bader charges", "method": {"name": "r²SCAN, with Bader's analysis of the density", "program": "our DFT code", "known_error": "In our tests on over 100 crystals, our DFT code's and VASP's mean charges of an element differed by 0.01 e in the median, and by about 0.3 e at most, in perchlorates, where our DFT code's match a calculation with all the electrons."}, "notes": ["A Bader charge is not an oxidation state: in a salt it's usually smaller, and in an alloy it also counts how the atoms share the space.", "Our own script averages the atoms' charges, and gives any maximum of the density on a bond between two like atoms of a non-metal or metalloid to those atoms.", "The values leave out spin–orbit coupling.", "The remaining notes are on the crystal's structure and ground state.", "Nearly all the compounds of Am from which the hull is built are copies of like elements' compounds, so a missing competing phase is likelier than usual.", "A partly filled 5f shell has several states in r²SCAN, and a calculation can end in one that is up to 0.1 eV per atom above the lowest, with another gap and another ranking of the magnetic orders. In our tests against measurement, r²SCAN bound trivalent americium too weakly, by about 0.8 eV for each Am atom, and tetravalent by 0.4. So it can make americium divalent where it really isn't.", "The ground state's moments on americium are the spins alone, without the orbital moments that spin–orbit coupling brings. In trivalent americium, the usual kind, the orbital moment cancels the spin, so americium may really have no moment.", "r²SCAN puts the filled 5f levels of americium too high and the empty ones too low, so the real gap may be much wider than r²SCAN's, as it was by 1.5 to 2 eV in our tests of three dioxides.", "The ground state's two gaps alone don't show whether spin–orbit coupling has inverted the bands.", "With spin–orbit coupling a gap in r²SCAN is usually too narrow, unless the bands are inverted, so it needn't be nearer the real one than the gap without.", "r²SCAN can choose the wrong magnetic order, or give one to a crystal that really has none."], "caution": "The crystal's structure or ground state is in some doubt; see the notes after the results.", "structure": {"cell": {"a": 5.288, "c": 11.351}, "sites": [["Na", "2a", 0, 0, 0], ["Am", "2c", 0, 0.5, 0.25], ["W", "2b", 0, 0, 0.5], ["W", "2d", 0, 0.5, 0.75], ["O", "8g", 0.1489, 0.2367, 0.4113], ["O", "8g", 0.1577, 0.7387, 0.8343]], "relaxed_in": "r²SCAN", "starting_structure": "a guess, made by putting other elements into another crystal's structure, with its cell estimated from like compounds, by learned potentials and a fit to DFT's volumes"}, "values": {"mean_charges_e": {"Na": 0.9, "Am": 2.25, "W": 3.0, "O": -1.14}, "mean_basin_volumes_Å3": {"Na": 8.2, "Am": 16.9, "W": 10.0, "O": 14.2}}, "ground_state": {"method": "r²SCAN", "program": "our DFT code", "energy_above_hull_meV_per_atom": 0, "magnetic_order": "ferromagnetic", "kind_of_order_is_decided_in_this_method": false}, "notes_on_the_results": {"notes": ["The remaining notes are on the crystal's structure and ground state.", "The magnetic order is undecided, since the lowest states are too close to rank with confidence."]}, "run_times": {"this_property": ["Our DFT code, r²SCAN single point with Bader charges (12 atoms, 256 k-points, spin-polarised): 2.0 min on 4 vCPUs (Intel Xeon)."]}}